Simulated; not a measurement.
{"formula": "YOF", "space_group": "Pnma", "property": "point defect", "of": {"defect": "interstitial Y"}, "method": {"name": "r²SCAN supercell at one k-point, searched from several starting structures in PBEsol, corrected for its size, and set against HSE06's band edges", "program": "VASP 6.6.1, with our DFT code for the band edges and the permittivity, and pydefect 0.10.1 for the correction"}, "notes": ["Charges from +3 to −1 were calculated, in a supercell of 96 atoms whose images lie 11.0 Å apart. There, at one mean-value k-point, away from Γ, VASP relaxed 15 defect structures with PBEsol, and then, with r²SCAN, the best at each charge that the defect held. A relaxation stops, often at its first step in the second functional, once it is predicted to gain under 4 meV more in the first or 8 meV in the second, and that gain is counted. One that runs out of steps may have up to 50 meV left. The size correction (after Kumagai and Oba) uses a static permittivity of 8.4 to 13.8 by axis.", "The remaining notes are on the crystal's structure and ground state.", "The gap in r²SCAN is typically 20 to 30% too narrow, by our tests."], "caution": "Some of these results are doubtful; see the notes after them.", "values": {"host_band_gap_eV": 6.66, "stable_charges": [3, 2, 1, 0, -1], "transition_levels": [{"charges": "+3/+2", "above_valence_band_eV": 4.05, "below_conduction_band_eV": 2.61}, {"charges": "+2/+1", "above_valence_band_eV": 4.44, "below_conduction_band_eV": 2.21}, {"charges": "+1/0", "above_valence_band_eV": 5.52, "below_conduction_band_eV": 1.13}, {"charges": "0/-1", "above_valence_band_eV": 5.93, "below_conduction_band_eV": 0.72}], "formation_energy_with_fermi_level_at_valence_band_top_eV": {"+3": -8.2, "+2": -4.16, "+1": 0.29, "0": 5.81, "-1": 11.74}, "formation_energy_with_fermi_level_in_mid_gap_eV": 1.78, "growth_for_these_energies": {"favours_the_defect": "most", "chemical_potentials_from_elements_at_0_K_eV": {"Y": 0.0}, "in_equilibrium_with": ["elemental Y"]}, "opposite_growth": {"chemical_potentials_from_elements_at_0_K_eV": {"Y": -8.11}, "in_equilibrium_with": ["O₂ gas at 1000 K and 1 bar", "solid Y₃O₂F₅ (structure by analogy)"], "adds_to_formation_energy_eV": 8.11}, "unpaired_electrons": {"+3": 0, "+2": 1, "+1": 2, "0": 1, "-1": 0}, "capture_of_a_carrier": {"charge_before": 2, "captures": "hole", "zero_phonon_line_eV": 4.05, "relaxation_energy_eV": 1.05, "mean_phonon_energy_meV": 55, "huang_rhys_factor": null, "classical_barrier_to_nonradiative_capture_eV": 2.15, "emission_peak_if_radiative_eV": 3.0, "emission_width_at_300_K_eV": 0.64}}, "structure": {"cell": {"a": 10.961, "b": 3.697, "c": 4.064}, "sites": [["Y", "4c", 0.1014, 0.25, 0.2467], ["O", "4c", 0.0165, 0.25, 0.7449], ["F", "4c", 0.2736, 0.25, 0.5884]], "relaxed_in": "r²SCAN", "starting_structure": "a calculated one from the Alexandria database"}, "ground_state": {"method": "r²SCAN", "program": "our DFT code", "energy_above_hull_meV_per_atom": 19, "magnetic_order": "none"}, "notes_on_the_results": {"notes": ["Aligned by the mean electrostatic potential, HSE06's valence-band top lies 0.73 eV below r²SCAN's, and its conduction-band bottom 0.32 eV above r²SCAN's, whose gap is 5.61 eV with the supercell's settings. Unless it is said below, a deep level stays put while those edges move, so its depth changes by that edge's shift.", "At a charge of +3, it has 3 O at 2.13 to 2.20 Å and 4 F at 2.21 to 2.36 Å. At a charge of +2, with one unpaired electron and 74% of the atoms' spin on two Y, it has 4 O at 2.22 to 2.52 Å and 4 F at 2.22 to 2.41 Å. At a charge of +1, with two unpaired electrons and 48% of the atoms' spin on one Y, it has 4 F at 2.29 to 2.48 Å and 4 O at 2.30 to 2.53 Å. At a charge of 0, with one unpaired electron and 40% of the atoms' spin on one Y, it has 4 O at 2.31 to 2.53 Å and 4 F at 2.32 to 2.53 Å. At a charge of −1, it has 4 O at 2.31 to 2.50 Å, 4 F at 2.37 to 2.55 Å and 1 Y at 2.81 Å.", "At a charge of +2 the defect can capture a hole from the valence-band top, which frees 4.05 eV. The atoms then move, by 8.7 amu^½ Å in mass-weighted distance, and give 1.05 eV to phonons, so the emission peaks at 3.00 eV. Of that relaxation, 0.46 eV is the correction for the cell's size, mostly for the ions' polarisation beyond it. The motion and its forces are only those within the cell. By the forces that set off that motion, the phonons' mean energy is 55 meV, and so the Huang–Rhys factor is 19. That makes the band 0.57 eV wide at half its height in the cold, and 0.64 eV at 300 K. The two states' parabolas cross 2.1 eV up, which is the classical barrier to capture without light. Any error in HSE06's gap passes into these energies. Stiff modes rule the phonons' mean energy, and far softer ones the atoms' motion, so that Huang–Rhys factor can't be trusted. The hole is taken from its band's edge, though by this method it first traps itself in this crystal, by 0.75 eV, which would lower the zero-phonon line by as much. In our tests in GaN, this method's emission peaks were 0.15 to 0.9 eV too low.", "F₂ and O₂ are taken as no richer than at 1000 K and 1 bar, and all else is at 0 K. With the Fermi level less than 2.73 eV above the valence-band top its energy is below zero, so it would form until it had pushed the Fermi level back.", "The size correction reaches 1.7 eV, so the energy at a charge of +3 is less sure. By this method, the last electron at a charge of −1 is bound hardly more deeply, if at all, than one that traps itself in the perfect crystal, which gains 0.69 eV with its self-interaction avoided. So it may belong or pass to the host, and that charge may not be stable. Each charge's spin was chosen at a k-point that splits degenerate levels, and in PBEsol unless another came close there, so a higher one may be the true one. Only its likeliest places were calculated, so a lower one may have been missed. Only the nearest neighbours are listed, so longer bonds may be left out. Where Y has a partly filled d shell, its levels are less sure, since r²SCAN misplaces such a shell. HSE06 often makes so wide a gap too narrow, by a few tenths of an eV or, in the widest, by over 2 eV, so levels may lie further from one edge or both than is given, and one just inside the true gap may be missed. The edges' error also passes into the formation energies of charged states, and of those with a shallow or localised carrier.", "The remaining notes are on the crystal's structure and ground state.", "The crystal lies 19 meV per atom above another structure of this formula, a measured one (COD 2106385) in space group R-3m."], "on_the_method": {"known_error": "This sort of defect wasn't checked systematically, but donors' levels deeper than 0.1 eV were 0.4 eV from measured ones on average, and anion vacancies' 0.6 eV; formation energies were 0.5 eV off for Schottky and Frenkel pairs, nearly all in halides, and a like calculation of neutral oxygen vacancies was 0.8 eV off."}}, "run_times": {"this_property": ["Our DFT code, r²SCAN single point (12 atoms, 60 k-points): 7 s on 4 vCPUs (AMD EPYC).", "Our DFT code, HSE06 single point (12 atoms, 36 k-points): 25 s on 16 vCPUs (AMD EPYC).", "Our DFT code, r²SCAN single point with band energies (12 atoms, 120 k-points, bands at 4 k-points): 13 s on 4 vCPUs (AMD EPYC).", "Our DFT code, r²SCAN DFPT Γ-point phonons, permittivity and Born charges with their ground state (12 atoms, 60 k-points, further k-points of its own for the field's response): 19 s on 16 vCPUs (AMD EPYC).", "pydefect, finite-size charge corrections, 20 runs: 2 to 4 s each on 4 vCPUs (AMD EPYC), summing to 55 s.", "Its runs, timed or not, include those on the perfect crystal, and any on an element, but not those behind its hull of competing phases."]}}